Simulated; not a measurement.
{"formula": "LaNi2B2C", "space_group": "I4/mmm", "property": "vacancy", "of": {"defect": "B vacancy", "charge": 0}, "method": {"name": "r²SCAN supercell, relaxed in a fixed cell", "program": "dft", "known_error": "In 25 pure metals the vacancy's energy was 0.3 eV from the measured one on average and up to 1.1 eV off; no alloy or metallic compound was checked, and of magnetic compounds only two oxides, whose O vacancies were 0.3 and 0.9 eV too high."}, "notes": ["It is in a supercell of 54 atoms that repeats every 9.4 Å.", "In the compound the chemical potential of B is at most its element's, and wherever it is lower, the vacancy costs less by as much."], "values": {"formation_energy_with_its_atom_put_in_its_element_eV": 2.79, "the_same_with_no_atom_moved_eV": 2.96, "element_as": "α-rhombohedral B (space group R-3m)", "change_of_net_moment_muB": 0.0}, "structure": {"cell": {"a": 3.779, "c": 9.775}, "sites": [["La", "2a", 0, 0, 0], ["Ni", "4d", 0, 0.5, 0.25], ["B", "4e", 0, 0, 0.3475], ["C", "2b", 0, 0, 0.5]], "relaxed_in": "r²SCAN", "starting_structure": "a calculated one from the Materials Project"}, "ground_state": {"method": "r²SCAN", "program": "dft", "energy_above_hull_meV_per_atom": 3, "magnetic_order": "none"}, "notes_on_the_results": {"notes": ["Relaxing moves the nearest atom, C, by 0.31 Å outwards.", "A learned potential (PET-OMat) gave DFT its first guess, and found no other low minimum by pushing the atoms around this vacancy. From the undistorted crystal, DFT reached the same energy."]}, "run_times": {"this_property": ["The learned potential PET-OMat, relaxations of a supercell with a vacancy (53 atoms, 1 defect position): 80 s on 16 vCPUs (AMD EPYC).", "r²SCAN relaxation in a fixed cell, 3 runs (3×3×3 k-mesh): from 23 s (54 atoms, 5 steps) to 36 s (53 atoms, 7 steps) on 16 vCPUs (AMD EPYC), summing to 91 s.", "r²SCAN single point, 5 runs (53 atoms): from 27 s (3×3×3 k-mesh, spin-polarised) to 50 s (6×6×6 k-mesh) on 16 vCPUs (AMD EPYC), summing to 2.8 min.", "r²SCAN single point, 3 runs: from 6 s (6 atoms, 243 k-points) to 30 s (53 atoms, 3×3×3 k-mesh) on 4 vCPUs (AMD EPYC), summing to 47 s.", "Together these used 93 vCPU-minutes.", "Its runs, timed or not, include those on the perfect crystal, but not any shared ones behind its element's energy."]}}